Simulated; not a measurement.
{"formula": "Nd6PuO12", "space_group": "R-3", "property": "relaxed structure and formation energy", "method": {"name": "r²SCAN", "program": "our DFT code", "known_error": "On compounds of Pa to Cm in our tests, with or without rVV10, it missed over 50 measured formation enthalpies by 0.07 to 0.08 eV per atom and 147 volumes by 2.2% on average."}, "notes": ["A learned potential took the relaxation's first steps, and DFT finished it. No distortion of lower symmetry was looked for, except any that an order of spins or orbitals brings, so the crystal may be unstable against one.", "The values with spin–orbit coupling rest on a further run, with no atom moved and the spins started along c. All the others leave it out.", "The hull is built from a list of measured and predicted phases of these elements, in the same method. Most of those were relaxed by a learned potential and then loosely by DFT, which in a few left the potential's cell as it was.", "The density takes Pu's mass number as 244.", "A label such as O1 counts that element's sites, in the structure's order.", "Our list of phases has no other structure of this formula, so none was compared.", "Nd is calculated as trivalent, with its 4f electrons held in the core, so their moment and levels are left out. Its PAW file is pslibrary's, regenerated with an added f projector that was set by agreement with VASP.", "Holding 4f in the core leaves false steps in formation energy from one lanthanide to the next. In our tests against measurement, and relative to La₂O₃, the sesquioxides in plain r²SCAN are bound too weakly by 0.4 eV for each Pr, 0.25 for Nd and 0.1 for Sm, and too strongly by up to 0.1 for Tb to Er and 0.2 for Tm. Gd's and Lu's, with 4f in the valence, are 0.15 and 0.2 too weak on that scale. The steps are smaller in alloys. The energy above the hull mostly cancels these steps. A frozen 4f shell overstates the lanthanides' contraction. In our r²SCAN tests against measured cells, insulators' volumes were typically 2% too large with Pr or Nd and 1 to 2% too small with Dy to Tm, against 0.5% too large with Y, La or Lu.", "A partly filled 5f shell has several states in r²SCAN, and a calculation can end in one that is up to 0.1 eV per atom above the lowest, with another gap and another ranking of the magnetic orders.", "The moments on plutonium are the spins alone, without the orbital moment, which opposes the spin and is usually as large or larger. The real moments on plutonium, and their order, may be quite different, or they may vanish.", "Plutonium has no stable isotope, so this crystal is radioactive.", "The formation energy isn't corrected for spin–orbit coupling.", "With spin–orbit coupling a gap in r²SCAN is usually too narrow, so it needn't be nearer the real one than the gap without.", "Its values with spin–orbit coupling are our DFT code's without it, plus the changes that VASP finds in r²SCAN, since our DFT code can't add it with our PAW files that hold 4f electrons in the core.", "r²SCAN can choose the wrong magnetic order, or give one to a crystal that really has none."], "caution": "Some of these results are doubtful; see the notes after them.", "values": {"formation_energy_eV_per_atom": -3.518, "energy_above_hull_meV_per_atom": 0, "band_gap_eV": 0.99, "gap_is_direct": false, "least_direct_gap_eV": 1.01, "density_g_per_cm3": 7.23, "volume_Å3_per_atom": 15.73, "magnetic_order_without_4f_moments": "ferromagnetic", "kind_of_order_is_decided_in_this_method": false, "net_moment_without_4f_moments_μB_per_formula_unit": 2.0, "band_gap_with_spin_orbit_eV": 0.89, "dimensions_of_bonding": 3, "is_polar": false, "nearest_neighbours_Å": {"Pu–O": 2.08, "Nd–O": 2.32}, "neighbours": {"Nd": "7 O at 2.32 to 2.74 Å", "Pu": "6 O at 2.08 Å [PuO₆ octahedron, angles 84 to 96°]", "O1": "4 Nd at 2.32 to 2.38 Å", "O2": "1 Pu at 2.08 Å and 3 Nd (1 at 2.50, 1 at 2.51 and 1 at 2.74 Å)"}, "shortest_distances_of_other_pairs_Å": {"Nd–Nd": 3.71, "Nd–Pu": 3.77}, "lowest_mixture_of_other_formulas": [{"formula": "Nd2O3", "space_group": "Ia-3", "share_of_atoms": 0.526, "formation_energy_eV_per_atom": -3.616, "structure_is_from": "the Materials Project"}, {"formula": "NdPuO4", "space_group": "R-3m", "share_of_atoms": 0.316, "formation_energy_eV_per_atom": -3.444, "structure_is_from": "OQMD"}, {"formula": "Nd2O2(O2)", "space_group": "C2/m", "share_of_atoms": 0.158, "formation_energy_eV_per_atom": -3.077, "structure_is_from": "the Materials Project"}], "energy_above_that_mixture_meV_per_atom": -42}, "structure": {"cell": {"a": 10.28, "c": 9.793}, "sites": [["Nd", "18f", 0.0433, 0.2547, 0.6435], ["Pu", "3a", 0, 0, 0], ["O", "18f", 0.0353, 0.2245, 0.4018], ["O", "18f", 0.0417, 0.1914, 0.8917]], "relaxed_in": "r²SCAN", "before_relaxation": {"source": "a calculated one from the Alexandria database", "space_group": "R-3", "cell": {"a": 10.324, "c": 9.843}, "sites": [["Nd", "18f", 0.0427, 0.2542, 0.6432], ["Pu", "3a", 0, 0, 0], ["O", "18f", 0.0348, 0.2243, 0.4018], ["O", "18f", 0.0399, 0.1908, 0.8911]]}}, "notes_on_the_results": {"notes": ["Another state ties with parallel spins, which are shown by convention.", "Through its 7 O, Nd shares edges with 8 Nd and 1 Pu, and corners with 2 Nd and 1 Pu. Through its 6 O, Pu shares edges with 6 Nd, and corners with 6 Nd.", "The formation energy is relative to double hcp Nd, distorted δ-Pu (not its usual form, antiferromagnetic in r²SCAN, unlike the real metal) and O₂ molecules.", "The relaxed crystal is itself among the listed phases, one from Alexandria.", "The magnetic order is undecided, since the lowest states are too close to rank with confidence.", "A distortion to a lower symmetry strains the crystal by up to 0.2% and shifts atoms by up to 0.02 Å, which is averaged out in the structure that is given. Before that averaging, Pu has 6 O (2 at 2.07 and 4 at 2.09 Å).", "The band gap is indirect, from the zone-boundary point k = (0.5, 0, 0.5) to the zone-boundary point k = (0.5, 0.5, 0). Both edges of the gap belong to the majority spin. The least direct gap within one spin lies at the zone-boundary point k = (0.5, 0, 0.5). r²SCAN puts the filled 5f levels of plutonium too high and the empty ones too low, so the real gap may be much wider than r²SCAN's, as it was by 1.5 to 2 eV in our tests of three dioxides. Here k is in the reciprocal axes of the conventional cell.", "In VASP's r²SCAN, the gap with spin–orbit coupling is 0.89 eV, against 0.99 eV without it. Its band edges weren't searched for again with spin–orbit coupling, so its gap with that may be too wide."]}, "run_times": {"relaxation_and_ground_state": ["The learned potential PET-OMat, first guess at the structure, which DFT may not use (19 atoms): 12 s on 4 vCPUs (Intel Xeon).", "Our DFT code, r²SCAN single point, 2 runs (19 atoms): 27 s (100 k-points, light settings) and 69 s (54 k-points, spin-polarised) on 4 vCPUs (Intel Xeon).", "Our DFT code, r²SCAN single point, 27 runs (spin-polarised): from 14 s (19 atoms, 81 k-points, light settings) to 5.8 min (38 atoms, 56 k-points, light settings) on 16 vCPUs (Intel Xeon), summing to 48 min.", "Our DFT code, r²SCAN relaxation, 3 runs (spin-polarised): from 4.5 min (19 atoms, 162 k-points, 9 steps) to 15 min (19 atoms, 75 k-points, 17 steps) on 16 vCPUs (Intel Xeon), summing to 27 min.", "Our DFT code, r²SCAN single point with band energies, 2 runs (19 atoms, 144 k-points, spin-polarised): 1.7 min (bands at 51 k-points) and 3.8 min (bands at 245 k-points) on 16 vCPUs (Intel Xeon)."]}}